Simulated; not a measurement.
{"formula": "Sr5Zn4", "space_group": "C2/m", "property": "Bader charges", "method": {"name": "r²SCAN, with Bader's analysis of the density", "program": "our DFT code", "known_error": "In our tests on over 100 crystals, our DFT code's and VASP's mean charges of an element differed by 0.01 e in the median, and by about 0.3 e at most, in perchlorates, where our DFT code's match a calculation with all the electrons."}, "notes": ["Sites are numbered by element in the order of the structure's list, and are given only where an element's atoms differ by 0.05 e or more.", "A Bader charge is not an oxidation state: in a salt it's usually smaller, and in an alloy it also counts how the atoms share the space.", "Our own script averages the atoms' charges, and gives any maximum of the density on a bond between two like atoms of a non-metal or metalloid to those atoms.", "Electrons between the atoms, as in an electride, count as an atom's unless the density has a maximum there."], "structure": {"cell": {"a": 12.129, "b": 4.567, "c": 11.654, "beta": 106.79}, "sites": [["Sr", "2a", 0, 0, 0], ["Sr", "4i", 0.1162, 0, 0.3989], ["Sr", "4i", 0.2273, 0, 0.8109], ["Zn", "4i", 0.4156, 0, 0.398], ["Zn", "4i", 0.4751, 0, 0.2005]], "relaxed_in": "r²SCAN", "starting_structure": "a calculated one from the Alexandria database"}, "values": {"mean_charges_e": {"Sr": 1.17, "Zn": -1.47}, "charges_of_unlike_sites_e": {"Sr1": 1.04, "Sr2": 1.24, "Sr3": 1.17, "Zn1": -1.24, "Zn2": -1.69}, "mean_basin_volumes_Å3": {"Sr": 26.8, "Zn": 43.8}}, "ground_state": {"method": "r²SCAN", "program": "our DFT code", "energy_above_hull_meV_per_atom": 29, "magnetic_order": "none"}, "run_times": {"this_property": ["Our DFT code, r²SCAN single point with Bader charges (9 atoms, 288 k-points): 16 s on 16 vCPUs (AMD EPYC)."]}}